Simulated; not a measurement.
{"formula": "Sc2IrAu", "space_group": "P4/mmm", "property": "electric field gradients and quadrupole couplings", "method": {"name": "r²SCAN", "program": "dft", "known_error": "These runs use's own PAW data, which differ from the ground state's."}, "notes": ["The gradients are for atoms at rest. Vzz is the tensor's principal value of largest size. A coupling is the size of eQVzz/h, for the isotope's tabulated quadrupole moment Q (Stone, IAEA, INDC(NDS)-0833, 2021).", "Spin–orbit coupling is left out, which can move the gradients at and beside Ir and Au. In our tests it moved some heavy elements' by next to nothing, and Bi's in Bi₂Se₃ by over half."], "caution": "Some of these results are doubtful; see the notes after them.", "structure": {"cell": {"a": 3.205, "c": 6.991}, "sites": [["Sc", "2g", 0, 0, 0.2353], ["Ir", "1c", 0.5, 0.5, 0], ["Au", "1d", 0.5, 0.5, 0.5]], "relaxed_in": "r²SCAN", "starting_structure": "a calculated one from the Alexandria database"}, "values": {"sites": {"Sc": {"Vzz_1e21_V_per_m2": -0.34, "asymmetry": 0.06, "isotope": "45Sc", "quadrupole_coupling_size_MHz": 1.81, "highest_NQR_line_MHz": 0.387}, "Ir": {"Vzz_1e21_V_per_m2": 1.09, "asymmetry": 0.36, "isotope": "191Ir", "quadrupole_coupling_size_MHz": 21.5, "highest_NQR_line_MHz": 11.0}, "Au": {"Vzz_1e21_V_per_m2": 1.36, "asymmetry": 0.05, "Vzz_axis": "along c", "isotope": "197Au", "quadrupole_coupling_size_MHz": 18.0, "highest_NQR_line_MHz": 9.01}}}, "ground_state": {"method": "r²SCAN", "program": "dft", "energy_above_hull_meV_per_atom": 15, "magnetic_order": "none"}, "notes_on_the_results": {"notes": ["At Au, a coarser mesh of k-points changes the gradient by 10%.", "By Löwdin's projections in the DFT code, Au's d orbitals hold 9.61 electrons, and dxy + dx²−y² − (dxz + dyz)/2 − dz² is +0.01, with z along the axis of Vzz. These counts move charge from anions to cations, so they compare only between sites with like neighbours, and to about 0.03 electron. A positive imbalance makes Vzz more positive, but uneven p orbitals, which aren't counted, often outweigh it.", "The gradient at Au is less sure than the known error says. Those of linear gold(I) were 11 to 38% too small, and those of square-planar gold(III) up to 1.9 mm/s off, most of all where the measured one is near zero.", "The gradient at Ir is less sure than the known error says.", "At Sc and Ir, a coarser mesh of k-points may change the gradient by up to a quarter, or by 0.04 × 10²¹ V/m² where it is small.", "The remaining notes are on the crystal's structure and ground state.", "The crystal's relaxation began in space group Pmmm with 4 atoms in the primitive cell, and ended within 0.03 Å of the higher symmetry of space group P4/mmm."]}, "run_times": {"this_property": ["r²SCAN single point with electric field gradients (4 atoms, 13,750 k-points): 1.8 min on 4 vCPUs (Intel Xeon).", "r²SCAN single point with electric field gradients on a coarser k-mesh as a check (4 atoms, 5,184 k-points): 2.1 min on 4 vCPUs (Intel Xeon).", "r²SCAN single point (4 atoms, 2,940 k-points): 35 s on 4 vCPUs (AMD EPYC).", "Together these used 18 vCPU-minutes."]}}